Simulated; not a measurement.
{"formula": "Na2CuGaF7", "space_group": "C2/c", "property": "vacancy", "of": {"defect": "Na vacancy", "site": ["Na", "4e", 0, 0.2256, 0.25], "charge": 0}, "method": {"name": "r²SCAN supercell, relaxed in a fixed cell", "program": "dft", "known_error": "In 25 pure metals the vacancy's energy was 0.3 eV from the measured one on average and up to 1.1 eV off, and five vacancies other than O's in compounds with a gap were 0.2 to 1.1 eV too low; no alloy or metallic compound was checked, and of magnetic compounds only two oxides, whose O vacancies were 0.3 and 0.9 eV too high."}, "notes": ["It is in an antiferromagnetic supercell of 132 atoms that repeats every 12.3 Å.", "In the compound the chemical potential of Na is at most its element's, and wherever it is lower, the vacancy costs less by as much.", "Only the neutral defect was calculated, though in a crystal with a gap a charged one may cost less.", "An element's sites are numbered in the order in which the structure lists them.", "The remaining notes are on the crystal's structure and ground state.", "r²SCAN can choose the wrong magnetic order, or give one to a crystal that really has none."], "caution": "Some of these results are doubtful; see the notes after them.", "values": {"formation_energy_with_its_atom_put_in_its_element_eV": 4.13, "the_same_with_no_atom_moved_eV": 5.11, "element_as": "bcc Na (space group Im-3m)", "change_of_net_moment_muB": null}, "structure": {"cell": {"a": 12.257, "b": 7.284, "c": 12.824, "beta": 109.76}, "sites": [["Na", "4a", 0, 0, 0], ["Na", "4e", 0, 0.2256, 0.25], ["Na", "8f", 0.2492, 0.4607, 0.256], ["Cu", "4b", 0, 0.5, 0], ["Cu", "4c", 0.25, 0.25, 0], ["Ga", "4d", 0.25, 0.25, 0.5], ["Ga", "4e", 0, 0.7542, 0.25], ["F", "8f", 0.045, 0.0558, 0.673], ["F", "8f", 0.0527, 0.4346, 0.6788], ["F", "8f", 0.0899, 0.3139, 0.4605], ["F", "8f", 0.1229, 0.3254, 0.0454], ["F", "8f", 0.1579, 0.2384, 0.8467], ["F", "8f", 0.2038, 0.023, 0.5387], ["F", "8f", 0.2103, 0.1903, 0.3462]], "relaxed_in": "r²SCAN", "starting_structure": "a calculated one from the Materials Project"}, "ground_state": {"method": "r²SCAN", "program": "dft", "energy_above_hull_meV_per_atom": 10, "magnetic_order": "antiferromagnetic"}, "notes_on_the_results": {"notes": ["Of the sites that DFT relaxed, the cheapest is Na2.", "Relaxing moves the nearest atoms: 8 F by 0.11 to 0.34 Å outwards.", "It has no net moment in this cell, where both spins share an odd number of electrons equally, though a lone vacancy would have at least one unpaired. The crystal's gap in r²SCAN is 1.21 eV, and the vacancy leaves 2.0 empty states in it, about 0.9 eV above the valence band, and 1.0 holes in the valence band or near it. Further empty levels lie down to about 0.3 eV under the conduction band. Electrons or holes crowd the band of so small a cell, and an estimate of that, 0.21 eV, has been taken off the energy. Even so, the vacancy's energy can lie 0.5 eV from a lone one's.", "Many real oxides, nitrides and halides trap a hole on one or two anions beside a cation's vacancy, and a functional without exact exchange tends to spread it. So such a vacancy's empty levels may lie much deeper in the gap, and nothing here shows that it is a shallow acceptor.", "A learned potential (PET-OMat) gave DFT its first guesses, and found no other low minimum by pushing the atoms around this vacancy. From the undistorted crystal, DFT reached the same energy. Also relaxed: Na3, 0.38 eV higher (its largest move is Na's 0.39 Å); Na1, 0.43 eV higher (its largest move is Na's 0.51 Å).", "The remaining notes are on the crystal's structure and ground state.", "Without a U, the gap in r²SCAN of a compound with moments on an open d shell can be several times too narrow."]}, "run_times": {"this_property": ["The learned potential PET-OMat, relaxations of a supercell with a vacancy (131 atoms, 3 defect positions): 7.8 min on 16 vCPUs (AMD EPYC).", "r²SCAN relaxation in a fixed cell, 7 runs (8 k-points, spin-polarised): from 2.2 min (131 atoms, 5 steps) to 7.7 min (131 atoms, 7 steps) on 16 vCPUs, summing to 32 min.", "r²SCAN single point, 13 runs (spin-polarised): from 25 s (44 atoms, 24 k-points) to 5.0 min (132 atoms, 18 k-points) on 16 vCPUs, summing to 31 min.", "Together these used 19 vCPU-hours.", "Its runs, timed or not, include those on the perfect crystal, but not any shared ones behind its element's energy."]}}